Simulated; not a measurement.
{"formula": "MgNi4In", "space_group": "F-43m", "property": "optical response and colour of a metal", "method": {"name": "r²SCAN", "program": "dft", "known_error": "In our tests on 21 metals, its reflectance near 633 nm missed the measured one by 4 percentage points in the median, but by 19 to 28 in copper, TiN and AuAl₂, and in an earlier test by 38 in VN."}, "notes": ["The spectrum is that of independent particles, without local fields or spin–orbit coupling. The free electrons' damping isn't calculated, but taken as 0.1 eV. The transitions between bands are smeared by 0.1 eV, and their lifetimes, which would smooth peaks and dips, are left out.", "A reflectance is a flat surface's at normal incidence, and the colour is that of its mirror reflection in daylight. They and ε are means over polarisations. The film is free-standing and has that mean ε, and the sunlight is AM1.5G. The sphere is far smaller than the wavelength, and a value for a range is a mean over photon energy.", "The lowest plasmon is taken as the first energy at which ε₁ rises through zero with an ε₂ under 2, or under 5 if that zero is sharp. The strongest peak of energy loss can lie far higher. Over 8 eV ε₁ often grazes zero, so the plasmon can be many eV wide, and another zero could have counted. Its energy hasn't been tested against measurement."], "values": {"unscreened_plasma_energy_of_free_electrons_eV": 4.5, "lowest_plasmon_eV": 12.24, "interband_onset_eV": null, "reflectance_percent": {"450 nm": 52, "550 nm": 66, "633 nm": 69, "650 nm": 70}, "permittivity_at_633_nm": {"ε1": -13, "ε2": 16}, "interband_ε2": {"0.5 eV": 91, "0.75 eV": 48, "1 eV": 44, "1.25 eV": 30, "1.5 eV": 25, "2 eV": 15, "3 eV": 6.7, "5 eV": 5.9}, "plasmonic_quality_−ε1/ε2_at_633_nm": 0.81, "colour_CIELAB": {"L*": 85, "a*": -2, "b*": 12, "C*": 12}, "sunlight_absorbed_by_an_opaque_piece_percent": 33, "daylight_through_a_10_nm_film_percent": 31, "absorption_of_a_small_sphere_in_water_um2_per_um3": {"400 to 700 nm": 26, "700 to 1350 nm": 4.1}, "mean_interband_ε2_from_800_to_2500_nm": 43}, "structure": {"cell": {"a": 6.803}, "sites": [["Mg", "4a", 0, 0, 0], ["Ni", "16e", 0.625, 0.625, 0.625], ["In", "4c", 0.25, 0.25, 0.25]], "relaxed_in": "r²SCAN", "starting_structure": "a calculated one from the Alexandria database"}, "ground_state": {"method": "r²SCAN", "program": "dft", "energy_above_hull_meV_per_atom": 25, "magnetic_order": "none"}, "notes_on_the_results": {"notes": ["The mean ε₁ first rises through zero at 3.20 eV, but with an ε₂ of 6.6 that is too damped to count as a plasmon. The lowest zero that is sharp, or has little loss, is the plasmon at 12.24 eV.", "Up to 8 eV, the mean ε₂ of the transitions between bands has a local peak of 15 at 4.2 eV. It is already over 1 at 0.3 eV, the lowest energy that is looked at, so no onset is given. A clear window, in which it stays under 1 just above the plasmon, is looked for only where the plasmon lies under 5 eV.", "Between 0.5 and 5 eV, a small sphere of it in water absorbs with its most prominent peak at 2.96 eV, where its cross-section for each volume is 45 μm² per μm³ and ε is −2.0 + 6.8i. By 5 eV that cross-section has risen further, to 87. The sphere's plasmon needs ε₁ near −3.5 and a small ε₂."]}, "run_times": {"this_property": ["r²SCAN single point with independent-particle optics (6 atoms, 9×9×9 k-mesh, 95 bands, k·p interpolation between the k-points): 31 s on 4 vCPUs (AMD EPYC)."]}}